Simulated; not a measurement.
{"formula": "AlAsS4", "space_group": "P222", "property": "relaxed structure and formation energy", "method": {"name": "r²SCAN+rVV10", "program": "dft", "known_error": "On crystals of molecules or chains in our tests, it missed measured formation enthalpies by 0.07 eV per atom and volumes by 3% on average. Its competing phases and elements may have used any of our builds. Put on one zero, their energies agreed within 0.13 meV per atom in nine of ten, but about one magnetic run in fifty ended in another state."}, "notes": ["The hull is built from a list of measured and predicted phases of these elements, in the same method. Most of those were relaxed by a learned potential and then loosely by DFT, which in a few left the potential's cell as it was.", "A label such as Al1 counts that element's sites, in the structure's order.", "The formation energy is relative to fcc Al, grey As and orthorhombic S₈.", "The gap in r²SCAN+rVV10 is typically 20 to 30% too narrow, by our tests."], "caution": "Some of these results are doubtful; see the notes after them.", "structure": {"cell": {"a": 5.842, "b": 5.842, "c": 9.008}, "sites": [["Al", "1a", 0, 0, 0], ["Al", "1g", 0, 0.5, 0.5], ["As", "1b", 0.5, 0, 0], ["As", "1d", 0, 0, 0.5], ["S", "4u", 0.211, 0.2409, 0.374], ["S", "4u", 0.2609, 0.2154, 0.8768]], "relaxed_in": "r²SCAN+rVV10", "before_relaxation": {"source": "a calculated one from the Alexandria database", "space_group": "P222", "cell": {"a": 5.902, "b": 5.902, "c": 11.15}, "sites": [["Al", "1a", 0, 0, 0], ["Al", "1g", 0, 0.5, 0.5], ["As", "1b", 0.5, 0, 0], ["As", "1d", 0, 0, 0.5], ["S", "4u", 0.2003, 0.2399, 0.3921], ["S", "4u", 0.2602, 0.2012, 0.8926]]}}, "values": {"formation_energy_eV_per_atom": -0.491, "energy_above_hull_meV_per_atom": 106, "cohesive_energy_eV_per_atom": 3.68, "band_gap_eV": 2.11, "gap_is_direct": false, "least_direct_gap_eV": 2.21, "density_g_per_cm3": 2.49, "volume_Å3_per_atom": 25.62, "magnetic_order": "none", "dimensions_of_bonding": 1, "is_polar": false, "nearest_neighbours_Å": {"As–S": 2.18, "Al–S": 2.26}, "neighbours": {"Al1": "4 S at 2.27 Å [AlS₄ tetrahedron, angles 96 to 121°]", "Al2": "4 S at 2.26 Å [AlS₄ tetrahedron, angles 96 to 120°]", "As1": "4 S at 2.18 Å [AsS₄ tetrahedron, angles 100 to 119°]", "As2": "4 S at 2.19 Å [AsS₄ tetrahedron, angles 100 to 118°]", "S1": "1 As at 2.19 Å and 1 Al at 2.26 Å (As–S–Al 82°)", "S2": "1 As at 2.18 Å and 1 Al at 2.27 Å (As–S–Al 82°)"}, "lowest_mixture_of_other_formulas": [{"formula": "Al2S3", "space_group": "I4_1/amd", "share_of_atoms": 0.417, "formation_energy_eV_per_atom": -1.26, "structure_is_from": "the Materials Project"}, {"formula": "As2S3", "space_group": "P2_1/c", "share_of_atoms": 0.417, "formation_energy_eV_per_atom": -0.172, "structure_is_from": "the Materials Project"}, {"formula": "S", "share_of_atoms": 0.167}], "energy_above_that_mixture_meV_per_atom": 106}, "notes_on_the_results": {"notes": ["DFT reaches this structure both by itself and after a learned potential has taken the relaxation's first steps. No distortion of lower symmetry was looked for, except any that an order of spins or orbitals brings, so the crystal may be unstable against one.", "The crystal's relaxation moved far from the starting structure.", "Through its 4 S, each Al shares edges with 2 As. Through its 4 S, each As shares edges with 2 Al.", "The strongest bonds, judged by their lengths, form chains, and the shortest contact between those is S–S at 3.51 Å.", "Another structure of this formula, one built by analogy with a form of AlPS₄, in space group P-42c, lies 19 meV per atom below the crystal. That structure has a formation energy of −0.510 eV per atom and 25.1 Å³ per atom, and is listed with 12 atoms in its primitive cell. On its own mesh of k-points, that structure's gap is 2.3 eV in r²SCAN+rVV10.", "No moments survive from a start with parallel spins.", "The band gap is indirect, from the zone-boundary point k = (0, 0.5, 0) to Γ. The least direct gap lies at the zone-boundary point k = (0, 0.5, 0). Here k is in the reciprocal axes of the conventional cell."]}, "run_times": {"relaxation_and_ground_state": ["The learned potential PET-MAD, first guess at the structure, which DFT may not use (12 atoms): 12 s on 4 vCPUs (AMD EPYC).", "r²SCAN+rVV10 single point, 2 runs (12 atoms, spin-polarised): 16 s (24 k-points) and 17 s (36 k-points) on 4 vCPUs (AMD EPYC).", "r²SCAN+rVV10 relaxation, 2 runs (12 atoms): 11 s (150 k-points, 2 steps) and 12 s (36 k-points, 8 steps) on 16 vCPUs (AMD EPYC).", "r²SCAN+rVV10 relaxation, 3 runs (12 atoms): from 12 s (36 k-points, 2 steps) to 18 s (24 k-points, 5 steps) on 4 vCPUs (AMD EPYC), summing to 45 s.", "r²SCAN+rVV10 single point with band energies (12 atoms, 36 k-points, bands at 72 k-points): 10 s on 16 vCPUs (AMD EPYC).", "r²SCAN+rVV10 single point with band energies (12 atoms, 36 k-points, bands at 19 k-points): 14 s on 4 vCPUs (AMD EPYC).", "Together these used 16 vCPU-minutes."]}}